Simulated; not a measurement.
{"formula": "YbAs", "space_group": "Fm-3m", "property": "the elastic constants, and the bulk, shear and Young's moduli", "method": {"name": "small strains, starting from the crystal as relaxed in revTPSS", "program": "VASP 6.6.1", "run_in": "revTPSS", "as_run": ["VASP strained the relaxed crystal, in revTPSS."], "in_general": "The cell is strained slightly along each independent direction, its atoms are relaxed, and the elastic constants are read from the stresses, in the ground state's own method and magnetic order. The moduli are Hill's means for a dense polycrystal at 0 K. They say how a perfect crystal gives at first, and nothing of when it yields or breaks. Our DFT code, VASP or ABINIT gives the forces and stresses, and our own scripts fit the constants to them. Outside our DFT code they also relax the atoms, and they correct VASP's stress for its cutoff."}, "notes": ["VASP strained the relaxed crystal, in revTPSS."], "caution": "Some of these results are doubtful; see the notes after them.", "structure": {"cell": {"a": 5.723}, "sites": [["Yb", "4a", 0, 0, 0], ["As", "4b", 0.5, 0.5, 0.5]], "relaxed_in": "revTPSS", "starting_structure": "a measured one from the Crystallography Open Database"}, "values": {"bulk_modulus_in_GPa": 63, "shear_modulus_in_GPa": 34, "Young's_modulus_in_GPa": 87}, "notes_on_the_results": {"notes": ["Elastic constants in GPa (atoms relaxed under strains of about 2%): C₁₁ = 166, C₁₂ = 11.5, C₄₄ = 18.3.", "A polycrystal, by Hill's mean: bulk modulus 62.9 GPa, shear modulus 34.1 GPa, Young's modulus 86.6 GPa, Poisson's ratio 0.27. The crystal is so anisotropic that the mean is only a rough guide, since Reuss's and Voigt's bounds put the shear modulus between 26.3 and 41.8 GPa."]}, "run_times": {"this_calculation": ["The learned potential PET-OMat, finite-difference Hessian to precondition DFT's relaxation, 2 runs (2 atoms): 1 s each on 4 vCPUs (AMD EPYC).", "VASP, revTPSS relaxation in a fixed cell for the elastic constants, 2 runs (2 atoms, 20×20×20 k-mesh, 1 step): 12 to 17 min each on 16 vCPUs (Intel Xeon).", "Together these used 7.7 vCPU-hours."]}}